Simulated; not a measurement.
{"formula": "Cs2IF", "space_group": "P4/nmm", "property": "orbital make-up of the electronic states", "method": {"name": "r²SCAN+rVV10, with Löwdin's projections of the states", "program": "our DFT code", "known_error": "In our tests on 61 crystals, our DFT code and VASP agreed within 0.05 eV on a centre and 1 point on a share nine times in ten, but another choice of orbitals often changes a share by 10 to 60% of itself, and typically moves a centre by 0.1 eV, or by 0.3 for an early metal's d and 0.7 for a metal's p."}, "notes": ["Our DFT code projects the states on free atoms' orbitals, made orthogonal by Löwdin's method, and our own script averages over energy, so counts and shares are approximate.", "A shell's centre is the mean energy of the middle 80% of its filled states, over all its element's atoms, and its marks are the means around their 10% and 90% points. Its count includes its share of the bonds, so a formally empty shell has one too.", "What a shell has below the lowest energy that is counted, as in the 2s bands of N, O and F, is left out, so its count can be short.", "Energies are from the valence-band top, and states are counted down to −12 eV, or −17 for Cs 5p. A shell may have gaps between its marks, so its centre is a mean and needn't be a level. Weight in a distant band can pull a mark far out, and the centre too.", "The shares of the highest filled and the lowest empty state are means over any states that are degenerate with them. Those within 0.3 eV can differ, since a flatter band nearby can outweigh that state.", "The empty d shell of Cs isn't projected on, so the other atoms' shares take in part of that weight.", "These states are calculated without spin–orbit coupling, which would split Cs 5p and I 5p.", "The remaining notes are on the crystal's structure and ground state.", "The gap of a halide in r²SCAN+rVV10 is typically 25 to 35% too narrow, by our tests.", "With spin–orbit coupling a gap in r²SCAN+rVV10 is usually too narrow, so it needn't be nearer the real one than the gap without."], "caution": "Some of these results are doubtful; see the notes after them.", "values": {"filled_shells": {"Cs 5p": {"electrons_per_atom": 6.0, "centre_eV": -6.35, "lower_mark_eV": -6.7, "upper_mark_eV": -5.5}, "I 5p": {"electrons_per_atom": 5.7, "centre_eV": -0.22, "lower_mark_eV": -0.5, "upper_mark_eV": -0.1}, "F 2p": {"electrons_per_atom": 5.9, "centre_eV": -1.15, "lower_mark_eV": -1.9, "upper_mark_eV": -0.9}}, "shares_within_0.3_eV_of_the_valence_band_top_percent": {"I 5p": 93, "F 2p": 2, "the rest": 4}, "shares_within_0.3_eV_of_the_conduction_band_bottom_percent": {"I 5p": 3, "the rest": 97}, "shares_of_the_highest_filled_state_percent": {"I 5p": 98, "the rest": 2}, "shares_of_the_lowest_empty_state_percent": {"I 5p": 1, "the rest": 99}}, "structure": {"origin_choice": 2, "cell": {"a": 5.487, "c": 10.773}, "sites": [["Cs", "2a", 0.75, 0.25, 0], ["Cs", "2c", 0.25, 0.25, 0.3421], ["I", "2c", 0.25, 0.25, 0.7067], ["F", "2c", 0.25, 0.25, 0.0894]], "relaxed_in": "r²SCAN+rVV10", "starting_structure": "a calculated one from the Alexandria database"}, "ground_state": {"method": "r²SCAN+rVV10", "program": "our DFT code", "energy_above_hull_meV_per_atom": 13, "magnetic_order": "none"}, "notes_on_the_results": {"notes": ["The highest energy at which Cs 5p holds most of the states is −5.23 eV, and the next band begins 3.75 eV above that.", "The rest of the states lies in shells that aren't named, such as most elements' outer s, or in no orbital, as between the atoms. At the conduction-band bottom it is so large that the named shells are a poor description. Most metals' empty p shells aren't projected on, so their neighbours' counts and shares take in part of that weight."]}, "run_times": {"this_property": ["Our DFT code, r²SCAN+rVV10 single point with density of states (8 atoms, 75 k-points, 600-point k-mesh for the density of states): 13 s on 16 vCPUs (Intel Xeon)."]}}